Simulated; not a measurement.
{"formula": "KSc2F7", "space_group": "Cmmm", "property": "Seebeck coefficient against doping and temperature", "of": {"carriers": "electrons"}, "method": {"name": "Boltzmann equation at a constant relaxation time, on r²SCAN's bands with spin–orbit coupling", "program": "The DFT code and BoltzTraP2 26.3.1", "known_error": "In our only tests with gaps over 1 eV in r²SCAN, on three oxides and TiCoSb, whose gaps reach 2.2 eV, it fell short of all 14 measured coefficients, typically by a third."}, "notes": ["BoltzTraP2 interpolated the bands from 215 k-points that symmetry leaves distinct, and misses further points near the edges by about 1 meV.", "Each mass is that of one parabolic band with as many electrons and the same conductivity or Seebeck coefficient.", "The values without an axis are for grains of all orientations side by side.", "While one sign of carrier conducts, the coefficient depends on how the relaxation time changes with energy, and not on its length. The second set of values has scattering in proportion to the density of states, which in doped crystals missed measurements by more, nearly always falling short, and sometimes had the wrong sign.", "Doping only moves the Fermi level in the static crystal's bands, which is crude at 10²¹ per cm³. Phonon drag and polarons are left out, and whether the crystal can be so doped or so heated isn't calculated.", "The remaining notes are on the crystal's structure and ground state.", "The gap of a halide in r²SCAN is typically 25 to 35% too narrow, by our tests."], "caution": "Some of these results are doubtful; see the notes after them.", "values": {"net_doping_per_cm3": [1e+18, 1e+19, 1e+20, 1e+21], "seebeck_coefficient_microvolt_per_K": {"300 K": [-650, -452, -258, -95], "600 K": [-742, -544, -347, -164], "900 K": [-800, -601, -404, -216]}, "seebeck_coefficient_with_scattering_by_density_of_states_microvolt_per_K": {"300 K": [-595, -398, -207, -61], "600 K": [-686, -488, -292, -114], "900 K": [-739, -541, -343, -156]}, "seebeck_coefficient_by_axis_microvolt_per_K": {"a": {"300 K": [-650, -452, -256, -76], "600 K": [-719, -521, -323, -132], "900 K": [-764, -566, -368, -177]}, "b": {"300 K": [-636, -438, -244, -76], "600 K": [-708, -510, -312, -121], "900 K": [-748, -549, -351, -156]}, "c": {"300 K": [-656, -458, -265, -104], "600 K": [-756, -558, -361, -179], "900 K": [-817, -618, -421, -232]}}, "conductivity_over_relaxation_time_1e18_per_ohm_m_s": {"300 K": [0.01, 0.1, 1.0, 9.3], "600 K": [0.0092, 0.092, 0.91, 8.5], "900 K": [0.0082, 0.082, 0.81, 7.7]}, "conductivity_over_relaxation_time_by_axis_1e18_per_ohm_m_s": {"a": {"300 K": [0.0032, 0.032, 0.32, 2.8], "600 K": [0.0026, 0.026, 0.26, 2.2], "900 K": [0.002, 0.02, 0.2, 1.8]}, "b": {"300 K": [0.0082, 0.082, 0.8, 6.3], "600 K": [0.0061, 0.061, 0.6, 4.9], "900 K": [0.0045, 0.045, 0.44, 3.7]}, "c": {"300 K": [0.019, 0.19, 1.9, 19], "600 K": [0.019, 0.19, 1.9, 18], "900 K": [0.018, 0.18, 1.8, 18]}}, "fermi_level_above_the_conduction_band_bottom_eV": {"300 K": [-0.13, -0.07, -0.01, 0.1], "600 K": [-0.32, -0.2, -0.08, 0.07], "900 K": [-0.53, -0.35, -0.17, 0.03]}, "conductivity_mass_in_electron_masses": {"300 K": [2.7, 2.7, 2.8, 3.0], "600 K": [3.1, 3.1, 3.1, 3.3], "900 K": [3.4, 3.5, 3.5, 3.7]}, "seebeck_mass_in_electron_masses": {"300 K": [3.4, 3.4, 3.4, 3.4], "600 K": [3.4, 3.4, 3.4, 3.5], "900 K": [3.6, 3.6, 3.6, 3.7]}, "highest_power_factor_over_relaxation_time_1e10_W_per_m_K2_s": {"300 K": 9.3, "600 K": 23, "900 K": 36}, "doping_at_that_power_factor_per_cm3": {"300 K": 5e+20, "600 K": 1e+21, "900 K": 1e+21}, "seebeck_coefficient_at_that_power_factor_microvolt_per_K": {"300 K": -140, "600 K": -164, "900 K": -216}, "gap_of_these_bands_eV": 6.55}, "structure": {"cell": {"a": 6.525, "b": 10.59, "c": 4.043}, "sites": [["K", "2a", 0, 0, 0], ["Sc", "4j", 0, 0.3068, 0.5], ["F", "2c", 0.5, 0, 0.5], ["F", "4i", 0, 0.2968, 0], ["F", "8q", 0.1893, 0.1444, 0.5]], "relaxed_in": "r²SCAN", "starting_structure": "a calculated one from the Materials Project"}, "ground_state": {"method": "r²SCAN", "program": "dft", "energy_above_hull_meV_per_atom": 0, "magnetic_order": "none"}, "notes_on_the_results": {"notes": ["The bands have a gap of 6.55 eV, against a gap of 6.55 eV without spin–orbit coupling.", "Within 0.3 eV of their bottom, the conduction bands have minima at the zone-boundary point k = (0, 1, 0) (one valley), at a point near k = (0.35, 0.01, 0) (2 valleys, 0.23 eV higher) and at the zone-boundary point k = (0, 1, 0) (one valley, 0.24 eV higher). Here k is in the reciprocal axes of the conventional cell. Valleys with a barrier of under 15 meV between them count as one.", "The highest power factor is sought among the dopings of 10¹⁷ to 10²¹ per cm³ that give the coefficient the carriers' own sign, and leave the Fermi level within 0.5 eV of the gap. At 600 and 900 K it is still rising at one of those limits."]}, "run_times": {"this_property": ["r²SCAN+SOC single point with band energies, 2 runs (10 atoms, 72 k-points): 16 s (bands at 60 k-points) and 24 s (bands at 195 k-points) on 16 vCPUs (Intel Xeon).", "BoltzTraP2, band interpolation and Boltzmann transport (10 atoms, 14 bands, 215 irreducible k-points): 6 s on 4 vCPUs (AMD EPYC).", "BoltzTraP2, band interpolation and search for valleys (10 atoms, 14 bands, 215 irreducible k-points): 2 s on 4 vCPUs (AMD EPYC).", "Together these used 11 vCPU-minutes."]}}